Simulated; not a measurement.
{"formula": "SrNi2PH", "space_group": "Cmcm", "property": "band gap", "method": {"name": "HSE06, without phonons or spin–orbit coupling", "program": "dft", "known_error": "In our tests HSE06 closed several narrow gaps, of up to 0.3 eV, and an optical one of 0.75 eV. A zero can also be false where the real crystal has a lower symmetry."}, "values": {"band_gap_eV": 0.0}, "structure": {"cell": {"a": 3.738, "b": 10.777, "c": 6.591}, "sites": [["Sr", "4c", 0, 0.4514, 0.25], ["Ni", "8f", 0, 0.1805, 0.0609], ["P", "4c", 0, 0.728, 0.25], ["H", "4a", 0, 0, 0]], "relaxed_in": "r²SCAN", "starting_structure": "a calculated one from the Alexandria database"}, "ground_state": {"method": "r²SCAN", "program": "dft", "energy_above_hull_meV_per_atom": 25, "band_gap_eV": 0.0, "magnetic_order": "none"}, "run_times": {"this_property": ["HSE06 single point with band energies (10 atoms, 108 k-points, bands at 8 k-points): 34 s on 16 vCPUs (Intel Xeon).", "HSE06 single point (10 atoms, 108 k-points): 23 s on 16 vCPUs (Intel Xeon).", "Together these used 15 vCPU-minutes."]}}